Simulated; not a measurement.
{"guest": "O", "face": "Ir(111)", "about": "O on the face and between the atoms under it. That bears on whether it gathers at the face of a growing film of Ir, or is buried in it. The face was cut from the crystal with a = 3.86 Å.", "coverage": "1 O atom in the cell, or 1.7 on each nm²", "method": "Plane-wave PAW DFT in VASP 6.6.1, with its usual datasets at 450 eV. rev-vdW-DF2 made the structures, from the proposals of the learned potential PET-MAD. RPBE, BEEF-vdW and r²SCAN+rVV10 are single points on those, with all lengths scaled to each one's own lattice. The face is an ideal one, in a small cell with no other defect, and energies are electronic unless they say otherwise. The slab is Ir54, 11.1 Å thick with its lowest 18 atoms held, in a cell of 0.58 nm² by 24.6 Å. Its k-mesh is 3×3 for structures and 4×4 shifted for energies, which are extrapolated from a Gaussian smearing of 0.2 eV, and have a dipole correction. The slab's runs have no spin, and each state was tested for a magnet from one start in rev-vdW-DF2. Against rev-vdW-DF2's, lengths are +0.7% in RPBE, +0.6% in BEEF-vdW, -0.4% in r²SCAN+rVV10. A depth is measured from the surface that a ball of radius 4 Å traces as it rolls over the film's nuclei. An atom is on the face where that is negative, shallow down to 2.15 Å, and deep from there to 4.3 Å.", "search": "PET-MAD relaxed 81 starts of the atom, on the face and under it, and found 10 minima that leave the other atoms on their sites. DFT relaxed the lowest few of each zone. A zone's state is the lowest that ended there. Any structure in which whole planes of the film had slid was set aside, even if lower, since these values are for the unfaulted film. PET-MAD then tried 14 bands between near minima, and 48 pushes of the atom. A top is the highest saddle that DFT converged on the lowest route that was found between two states, and was followed down on both sides. A route may begin at any site on the face whose depth is less than −0.8 Å, since moves along the face are taken to be easier. A lower state or route may exist, and a hop this near the face needn't have the bulk's barrier.", "known_errors": ["Our check against measurements, mostly quoted ones, had only lone atoms in pure metals, with no halogen and only two on a lattice site. It added the interstitials' zero-point energies. For the deepest H's energy against the enthalpy of solution in the bulk, in 14 cases (H), rev-vdW-DF2 was off by a mean 0.11 eV (24% of their mean size), and by 21% in the changes between them, which met our mark. The first figure is 42% in RPBE, 52% in BEEF-vdW and 23% in r²SCAN+rVV10. For the face's state against the deepest, beside the enthalpy of segregation, in 15 cases (C, S, Si and H), rev-vdW-DF2 was off by a mean 0.29 eV (23% of their mean size), and by 56% in the changes between them, which missed our mark. The first figure is 25% in RPBE, 25% in BEEF-vdW and 30% in r²SCAN+rVV10. Those on a lattice site were off by 0.70 eV (50%) and 0.75 eV (79%), against measurements that we had marked beforehand as weak.", "For the barriers against measured ones, most of which are of diffusion in the bulk and were set beside the inner hop's, in 15 cases (C, H, N and O), rev-vdW-DF2 was off by a mean 0.24 eV (18% of their mean size), and by 34% in the changes between them, which missed our mark. The first figure is 17% in RPBE, 19% in BEEF-vdW and 19% in r²SCAN+rVV10.", "In random samples, the differences between a case's states and tops moved by a mean 0.01 eV (1% of their mean size) and at most 0.10 eV, in 174 cases, with two more k-points each way in rev-vdW-DF2. Lone atoms' formation energies then moved by a mean 0.01 eV (1% of their mean size) and at most 0.14 eV, in 171 cases. The Bader charges' grid wasn't tested.", "Our DFT code, a second code with its own datasets, differed on the energies between states and tops by a mean 0.02 eV (1% of their mean size) and at most 0.14 eV, in 122 cases, and in r²SCAN+rVV10 by a mean 0.02 eV (1% of their mean size) and at most 0.15 eV, in 122 cases. It didn't repeat the formation energies.", "On lattice sites, a larger slab moved those differences in rev-vdW-DF2 by a mean 0.11 eV (13% of their mean size) and at most 0.53 eV, in 18 cases, and the formation energies by a mean 0.09 eV (5% of their mean size) and at most 0.59 eV, in 20 cases.", "Between the atoms, a larger slab moved those differences in rev-vdW-DF2 by a mean 0.08 eV (4% of their mean size) and at most 0.37 eV, in 9 cases, and the formation energies by a mean 0.05 eV (4% of their mean size) and at most 0.20 eV, in 9 cases.", "With three times the starts, on the same potential, 1 of 119 states and 1 of 15 tops were new or over 0.05 eV lower."], "states": {"on the face": {"formation_energy_eV": {"from": "H2O less H2, in the gas", "rev-vdW-DF2": 0.44, "RPBE": 0.81, "BEEF-vdW": 0.62, "r²SCAN+rVV10": 0.47, "range": "0.37 eV, 63% of their mean size", "signs": "agree"}, "in_rev-vdW-DF2": {"depth_Å": -1.6, "height_over_the_clean_face's_outermost_atoms_Å": 1.32, "nearest_neighbours_Å": {"Ir": [2.06, 2.06, 2.06]}, "bader_charge_e": -0.73, "largest_move_of_a_film_atom_Å": 0.09, "strain_energy_of_the_film_without_its_guests_on_the_structures_mesh_eV": 0.2, "wavenumbers_cm-1": "342 350 486", "it_and_its_neighbours_Å": "O 0.00 0.00 1.32; Ir -1.42 0.82 0.07; Ir 0.00 -1.64 0.07; Ir 1.42 0.82 0.07"}}, "shallow": {"formation_energy_eV": {"from": "H2O less H2, in the gas", "rev-vdW-DF2": 3.4, "RPBE": 3.8, "BEEF-vdW": 3.51, "r²SCAN+rVV10": 3.43, "range": "0.40 eV, 11% of their mean size", "signs": "agree"}, "energy_over_that_on_the_face_eV": {"rev-vdW-DF2": 2.96, "RPBE": 2.99, "BEEF-vdW": 2.89, "r²SCAN+rVV10": 2.96, "range": "0.10 eV, 3% of their mean size", "signs": "agree"}, "in_rev-vdW-DF2": {"depth_Å": 0.04, "height_over_the_clean_face's_outermost_atoms_Å": -0.24, "nearest_neighbours_Å": {"Ir": [1.96, 1.96, 1.96, 2.08]}, "bader_charge_e": -0.86, "largest_move_of_a_film_atom_Å": 0.42, "strain_energy_of_the_film_without_its_guests_on_the_structures_mesh_eV": 2.19, "wavenumbers_cm-1": "400 614 615", "it_and_its_neighbours_Å": "O 0.00 0.00 -0.24; Ir 0.00 1.89 0.27; Ir -1.64 -0.95 0.27; Ir 1.64 -0.95 0.27; Ir 0.00 0.00 -2.32"}}, "deep": {"formation_energy_eV": {"from": "H2O less H2, in the gas", "rev-vdW-DF2": 4.49, "RPBE": 4.91, "BEEF-vdW": 4.62, "r²SCAN+rVV10": 4.56, "range": "0.42 eV, 9% of their mean size", "signs": "agree"}, "energy_over_that_on_the_face_eV": {"rev-vdW-DF2": 4.05, "RPBE": 4.1, "BEEF-vdW": 4.0, "r²SCAN+rVV10": 4.09, "range": "0.10 eV, 2% of their mean size", "signs": "agree"}, "in_rev-vdW-DF2": {"depth_Å": 3.47, "height_over_the_clean_face's_outermost_atoms_Å": -3.64, "nearest_neighbours_Å": {"Ir": [1.95, 1.95, 1.95, 1.96]}, "bader_charge_e": -0.85, "largest_move_of_a_film_atom_Å": 0.5, "strain_energy_of_the_film_without_its_guests_on_the_structures_mesh_eV": 2.21, "wavenumbers_cm-1": "624 626 647", "it_and_its_neighbours_Å": "O 0.00 0.00 -3.64; Ir -1.54 0.89 -4.46; Ir 0.00 -1.78 -4.46; Ir 1.54 0.89 -4.46; Ir 0.00 0.00 -1.68"}}}, "barriers": {"rates": "By transition-state theory for one atom, at kT/h over the highest in free energy of the top and the two states, with no tunnelling or count of equivalent paths. Only that atom vibrates, harmonically and as in rev-vdW-DF2, with modes under 50 cm⁻¹ raised to that. At a top it has the two modes across its own motion.", "°C": [200, 300, 400], "from the face to the shallow state": {"route": "PET-MAD's route has 1 saddle.", "inward": {"barrier_eV": {"rev-vdW-DF2": 3.04, "RPBE": 3.0, "BEEF-vdW": 2.93, "r²SCAN+rVV10": 3.06, "range": "0.13 eV, 4% of their mean size"}, "rev-vdW-DF2_zero_point_change_to_the_top_eV": 0.01, "rev-vdW-DF2_prefactor_at_300_°C_per_s": "4.3e+12", "log10_rate_constant_per_s": {"rev-vdW-DF2": [-19.8, -14.2, -10.2], "RPBE": [-19.5, -13.9, -9.9], "BEEF-vdW": [-18.6, -13.2, -9.3], "r²SCAN+rVV10": [-20.1, -14.4, -10.4], "range": [1.5, 1.2, 1.1]}}, "outward": {"barrier_eV": {"rev-vdW-DF2": 0.08, "RPBE": 0.02, "BEEF-vdW": 0.03, "r²SCAN+rVV10": 0.1, "range": "0.08 eV, of values near zero"}, "rev-vdW-DF2_zero_point_change_to_the_top_eV": -0.02, "rev-vdW-DF2_prefactor_at_300_°C_per_s": "7.1e+12", "log10_rate_constant_per_s": {"rev-vdW-DF2": [12.2, 12.4, 12.5], "RPBE": [12.8, 12.9, 12.9], "BEEF-vdW": [12.7, 12.7, 12.8], "r²SCAN+rVV10": [12.0, 12.1, 12.3], "range": [0.8, 0.8, 0.6]}}, "top_in_rev-vdW-DF2": {"depth_Å": -0.27, "height_over_the_clean_face's_outermost_atoms_Å": 0.02, "nearest_neighbours_Å": {"Ir": [1.93, 1.93, 1.93, 2.29]}, "bader_charge_e": -0.87, "largest_move_of_a_film_atom_Å": 0.42, "strain_energy_of_the_film_without_its_guests_on_the_structures_mesh_eV": 2.27, "wavenumbers_cm-1": "658 660", "it_and_its_neighbours_Å": "O 0.00 0.00 0.02; Ir 0.00 1.92 0.25; Ir -1.66 -0.96 0.24; Ir 1.66 -0.96 0.24; Ir 0.00 0.00 -2.27"}, "minima_on_its_two_sides_in_rev-vdW-DF2": {"outer": {"is": "on the face", "depth_Å": -1.58, "eV_against_the_top_on_the_structures_mesh": -2.88}, "inner": {"is": "shallow", "depth_Å": 0.04, "eV_against_the_top_on_the_structures_mesh": -0.04}}}, "from the shallow state to the deep state": {"route": "PET-MAD's route has 4 saddles, of which DFT tried the highest 2. DFT tried the tops of 2 routes.", "inward": {"no_single_barrier_or_rate": "In rev-vdW-DF2 on the structures' mesh, the route passes a minimum 3.01 eV under this state, at a depth of -1.6 Å, from which it has to climb 6.25 eV. That minimum would hold the atom, and the top's height wouldn't give the time that this way takes.", "top_over_this_state_eV": {"rev-vdW-DF2": 3.2, "RPBE": 2.98, "BEEF-vdW": 3.01, "r²SCAN+rVV10": 3.35, "range": "0.37 eV, 12% of their mean size"}}, "outward": {"no_single_barrier_or_rate": "In rev-vdW-DF2 on the structures' mesh, the route passes a minimum 4.13 eV under this state, at a depth of -1.6 Å, from which it has to climb 3.01 eV. That minimum would hold the atom, and the top's height wouldn't give the time that this way takes.", "top_over_this_state_eV": {"rev-vdW-DF2": 2.11, "RPBE": 1.87, "BEEF-vdW": 1.89, "r²SCAN+rVV10": 2.23, "range": "0.36 eV, 18% of their mean size"}}, "top_in_rev-vdW-DF2": {"depth_Å": 2.04, "height_over_the_clean_face's_outermost_atoms_Å": -1.64, "nearest_neighbours_Å": {"Ir": [1.96, 1.97, 1.98, 2.38]}, "bader_charge_e": -0.8, "largest_move_of_a_film_atom_Å": 1.41, "strain_energy_of_the_film_without_its_guests_on_the_structures_mesh_eV": 4.91, "wavenumbers_cm-1": "537 614", "it_and_its_neighbours_Å": "O 0.00 0.00 -1.64; Ir 1.32 1.27 -0.95; Ir -0.17 -1.87 -2.24; Ir -1.74 0.72 -2.24; Ir -0.30 -0.28 0.70"}, "minima_on_its_two_sides_in_rev-vdW-DF2": {"outer": {"is": "shallow", "depth_Å": 1.65, "eV_against_the_top_on_the_structures_mesh": -2.19}, "inner": {"is": "with one of the film's atoms moved by over 1.5 Å", "depth_Å": 2.38, "eV_against_the_top_on_the_structures_mesh": -0.48}}}}, "doubts": ["Some of these results are doubtful; see the notes after them."], "notes_on_the_results": {"doubts": ["The top before the deep state is 0.03 eV lower with spin in rev-vdW-DF2, with a moment of 0.9 μB. Every method's energy includes that gain, and the structure wasn't relaxed with it."]}, "run_times": ["rev-vdW-DF2 single points on a crystal at several volumes in VASP (1 atoms): 359 s on 16 vCPUs (AMD EPYC).", "RPBE single points on a crystal at several volumes in VASP (1 atoms): 35 s on 16 vCPUs (AMD EPYC).", "BEEF-vdW single points on a crystal at several volumes in VASP (1 atoms): 226 s on 16 vCPUs (Intel Xeon).", "r²SCAN+rVV10 single points on a crystal at several volumes in VASP (1 atoms): 80 s on 16 vCPUs (AMD EPYC).", "a search with the learned potential PET-MAD, 6 runs (54 to 55 atoms): 17 to 1,192 s each on 16 vCPUs (AMD EPYC, Intel Xeon).", "rev-vdW-DF2 relaxation of a slab in VASP, with the learned potential PET-MAD choosing the steps, 8 runs (54 to 55 atoms): 831 to 1,970 s each on 16 vCPUs (AMD EPYC).", "rev-vdW-DF2 single point on a slab in VASP, with Bader's charges by critic2, 6 runs (54 to 55 atoms): 440 to 635 s each on 16 vCPUs (AMD EPYC).", "RPBE, BEEF-vdW and r²SCAN+rVV10 single points on a slab in VASP, 6 runs (54 to 55 atoms): 1,449 to 3,038 s each on 16 vCPUs (AMD EPYC, Intel Xeon).", "rev-vdW-DF2 test for spin in VASP (54 atoms): 1,408 s on 16 vCPUs (AMD EPYC).", "rev-vdW-DF2 test for spin, force constants of a guest, and single point without it in VASP, 5 runs (55 atoms): 2,448 to 2,824 s each on 16 vCPUs (AMD EPYC, Intel Xeon).", "rev-vdW-DF2 search for a saddle in VASP, with the learned potential PET-MAD choosing the steps, 4 runs (55 atoms): 1,317 to 2,876 s each on 16 vCPUs (AMD EPYC).", "rev-vdW-DF2 relaxations from a saddle's two sides in VASP, with the learned potential PET-MAD choosing the steps, 2 runs (55 atoms): 2,435 to 4,819 s each on 16 vCPUs (AMD EPYC).", "rev-vdW-DF2 band between two minima in VASP, with the learned potential PET-MAD choosing the steps (55 atoms): 8,050 s on 32 vCPUs (AMD EPYC).", "rev-vdW-DF2 relaxation of a molecule, and its single points in four functionals, in VASP, 2 runs (2 to 3 atoms): 132 to 209 s each on 16 vCPUs (AMD EPYC)."]}